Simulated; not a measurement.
{"formula": "Bi2Te2S", "space_group": "R-3m", "property": "point defect", "of": {"defect": "Ni on Bi's site"}, "method": {"name": "HSE06 supercell at one k-point, with the atoms held where r²SCAN+rVV10 left them after a search in PBEsol, and corrected for its size", "program": "VASP 6.6.1, with our DFT code for the band gap and the permittivities, and pydefect 0.10.1 for the correction", "known_error": "Twelve levels of V to Ni in five semiconductors, none an oxide or halide, lay 0.2 eV too near the valence band on average and up to 0.75."}, "notes": ["Charges from +1 to −3 were calculated, in a supercell of 50 atoms whose images lie 11.3 Å apart. There, at one mean-value k-point, away from Γ, VASP relaxed 23 defect structures with PBEsol, and then, with r²SCAN+rVV10, the best at each charge that the defect held. A relaxation stops, often at its first step in the second functional, once it is predicted to gain under 4 meV more in the first or 8 meV in the second, and that gain is counted. One that runs out of steps may have up to 50 meV left. The size correction (after Kumagai and Oba) uses a static permittivity of 16 to 84 by axis.", "Where Ni has a partly filled d or f shell, its levels are less sure, since its structures and spins are r²SCAN's, and a hybrid too can misplace such a shell.", "The remaining notes are on the crystal's structure and ground state.", "The ground state's two gaps alone don't show whether spin–orbit coupling has inverted the bands.", "Without spin–orbit coupling, the gap in r²SCAN+rVV10 of a compound of Pb, Bi or Po can be far wider than the real one, as it is in PbTe and Bi₂Te₃.", "With spin–orbit coupling a gap in r²SCAN+rVV10 is usually too narrow, unless the bands are inverted, so it needn't be nearer the real one than the gap without."], "caution": "Some of these results are doubtful; see the notes after them.", "values": {"host_band_gap_eV": 0.78, "stable_charges": [0, -1], "further_charges_may_be_stable": true, "transition_levels": [{"charges": "0/-1", "above_valence_band_eV": null, "below_conduction_band_eV": null}]}, "structure": {"cell": {"a": 4.256, "c": 30.538}, "sites": [["Bi", "6c", 0, 0, 0.3901], ["Te", "6c", 0, 0, 0.2185], ["S", "3a", 0, 0, 0]], "relaxed_in": "r²SCAN+rVV10", "starting_structure": "a measured one from the Crystallography Open Database"}, "ground_state": {"method": "r²SCAN+rVV10", "program": "our DFT code", "energy_above_hull_meV_per_atom": 0, "magnetic_order": "none"}, "notes_on_the_results": {"notes": ["VASP then ran HSE06 on five of the defect's structures and on the perfect cell, with the atoms held. Those are the states that were stable in r²SCAN or might become so, and the hybrid hasn't tested any other charge. The valence-band top is the perfect cell's highest level, moved by r²SCAN's step from its k-point to the true top, and the gap of 0.8 eV is HSE06's by our DFT code. These values leave out spin–orbit coupling, which narrows the ground state's gap by 0.41 eV.", "As the Fermi level rises through the gap, the defect's charge goes from 0 to −1. (0/−1) isn't settled: at a charge of 0, a further hole may well be held like the one before it, but this method can't show by how much. It isn't known whether the defect can turn positive.", "Counting from the valence-band top, the study from r²SCAN+rVV10's energies, in the same gap, has (+1/0) at 0.01 eV; (0/−1) at 0.23 eV.", "At a charge of −1, with two unpaired electrons and 83% of the atoms' spin on one Ni, it has 2 S at 2.43 to 2.47 Å and 3 Te at 2.74 to 2.79 Å, where Bi had 3 S at 3.01 Å and 3 Te at 3.03 Å, and lies 0.3 Å off the site.", "These further numbers aren't settled. By HSE06's own states, at +1, 0, −1, −2 and −3, (0/−1) lies 0.13 eV inside the valence band.", "Places off the site weren't searched at a charge of −1, and so small an ion may lie lower at one. Only the nearest neighbours are listed, so longer bonds may be left out.", "The remaining notes are on the crystal's structure and ground state.", "Learned potentials relaxed some other structures of this formula and put them higher, and DFT didn't calculate them, so one may still be lower."]}, "run_times": {"this_property": ["Our DFT code, r²SCAN single point, 2 runs (5 atoms): 3 s (64 k-points) and 5 s (338 k-points) on 4 vCPUs (AMD EPYC).", "Our DFT code, r²SCAN single point with band energies, 3 runs (5 atoms): from 3 s (169 k-points, bands at 3 k-points) to 6 s (169 k-points, bands at 88 k-points) on 4 vCPUs, summing to 14 s.", "Our DFT code, HSE06 single point with band energies (5 atoms, 100 k-points, bands at 3 k-points): 28 s on 16 vCPUs (AMD EPYC).", "Our DFT code, r²SCAN DFPT Γ-point phonons, permittivity and Born charges with their ground state (5 atoms, 338 k-points, further k-points of its own for the field's response): 2.3 min on 4 vCPUs (Intel Xeon 6975P-C).", "pydefect, finite-size charge corrections, 28 runs: 2 to 3 s each on 4 vCPUs, summing to 59 s.", "Its runs, timed or not, include those on the perfect crystal, and the semilocal search for the defect's structures."]}}